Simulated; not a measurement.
{"title": "Diffusion of Mo through Rh, by vacancies", "series": ["Guests in Rh, on the host's site", "Mo in elemental metals, on the host's site"], "method": "Plane-wave PAW DFT in our DFT code, in a neutral periodic cell of the ideal crystal, of fixed size, at 0 K, with no zero-point energy or spin–orbit coupling. The learned potential PET-OMat-S 1.0 proposed starting structures, and gives none of the values. r²SCAN relaxed them with quicker settings: a 2×2×2 k-mesh, a smearing of 0.2 eV, coarser grids, larger cores for a host's late metals, and plane waves that fade out around 390 eV. r²SCAN's energies are single points at those structures, on a 6×6×6 mesh (interpolated from a coarser one) with that cutoff at 450 eV and a search for lower electronic and magnetic states, and are extrapolated from a smearing of 0.1 eV to none. PBEsol, RPBE and optB86b-vdW gave single points on the coarse mesh, with spin only where r²SCAN has moments and with those structures stretched to each one's own lattice, and take r²SCAN's correction for the mesh.", "search": "The potential found 4 forms and tried 40 paths between them. r²SCAN then made 5 relaxations, screened the saddles that could matter by single points, and made 2 climbing-image elastic bands, from bent starts. No saddle's vibrations were calculated. The search allows one vacancy, within 4.9 Å of the guest, and at most one host atom on a wrong site, so it leaves out clusters of vacancies. This is diffusion through the perfect lattice, while in a real film grain boundaries are often much faster.", "definitions": "The migration barrier is the highest saddle of the lowest path found on which the guest can travel without end, over the defect's lowest form. The pair has to travel as a whole, so the vacancy must also get round the guest, or leave it and come back. A binding energy is positive where the two attract. The activation energies are the highest saddle over the lone guest on its site, with and without the cost of making the vacancy, and hold at low temperature while few guests are paired. But where a vacancy costs less than the binding energy, most guests on these sites are paired in equilibrium, so the one with equilibrium vacancies counts from the pair, and equals the migration barrier. Clusters aren't allowed for. A guest that prefers another sort of site has to pay that difference too. A removed host atom joins the host. A relaxation volume is by how much the defect would swell a free crystal, and directions are on the conventional cell's three axes.", "known_errors": "Against measurements, the main method's activation energies were 7% off on average (0.23 eV, and at worst 32% too low, for Pt in Pt) for self-diffusion in 9 metals, and 6% off on average (0.22 eV, and at worst 17% too high, for Al in Zr) for 14 solutes in Ni, W, Ti and Zr. Differences between guests in one host were off by 0.28 eV, which is 74% of their mean size, and 10 of the 11 over 0.3 eV had the right sign. That misses our mark for the differences. The barrier wasn't checked apart from the other terms. In tests, a final mesh 1.6 times as dense moved 9 barriers by 0.01 eV on average (0.4% of their size, and 0.03 eV at most), and 21 vacancies' formation energies by 0.03 eV on average (1.4% of their size, and 0.13 eV at most). Cells of twice the size moved 14 barriers by 0.09 eV on average (3.0% of their size, and 0.39 eV at most), and 12 vacancies' formation energies by 0.07 eV on average (2.3% of their size, and 0.29 eV at most). VASP in our DFT code's place moved 7 barriers by 0.01 eV on average (0.3% of their size, and 0.02 eV at most), and 4 vacancies' formation energies by 0.01 eV on average (0.3% of their size, and 0.02 eV at most). The search can miss a lower path or form. Of 53 routes that a test searched again, twice as hard and with other potentials, 4 ended with a saddle or a resting form over 0.1 eV lower, and 2 with one that much higher, by up to 23% of the barrier. Binding energies are less sure in proportion. The denser mesh moved 7 of them by 0.03 eV on average (9% of their size, and 0.06 eV at most), and the larger cells moved 10 by 0.04 eV (10%, and 0.14 eV at most).", "doubts": ["Some of these results are doubtful; see the notes after them."], "host": {"name": "Rh", "structure": "face-centred cubic", "space_group": "Fm-3m (225)", "r²SCAN lattice constants, Å": [3.801, 3.801, 3.801], "r²SCAN bulk modulus, GPa": 280, "supercell": "108 sites, at least 11.4 Å from their images"}, "values": {"migration barrier, eV": {"r²SCAN": 2.04, "PBEsol": 2.11, "RPBE": 1.87, "optB86b-vdW": 2.0}, "vacancy's formation energy, eV": {"r²SCAN": 1.84, "PBEsol": 2.17, "RPBE": 1.76, "optB86b-vdW": 2.04}, "activation energy with equilibrium vacancies, eV": {"r²SCAN": 3.94, "PBEsol": 4.33, "RPBE": 3.67, "optB86b-vdW": 4.09}, "binding energy of the lowest pair, eV": {"r²SCAN": -0.06, "PBEsol": -0.06, "RPBE": -0.05, "optB86b-vdW": -0.05}, "activation energy at a fixed concentration of vacancies, eV": {"r²SCAN": 2.1, "PBEsol": 2.16, "RPBE": 1.92, "optB86b-vdW": 2.05}, "r²SCAN binding energy of a pair 4.66 Å apart, partly with the quicker settings, eV": -0.05, "the path's highest hop that moves the guest": {"in which": "the guest moves 2.6 Å", "its top over the lowest pair, eV": {"r²SCAN": 2.04, "PBEsol": 2.07, "RPBE": 1.87, "optB86b-vdW": 2.0}}, "directions": "That barrier is for travel in all three dimensions.", "agreement": "r²SCAN, PBEsol, RPBE and optB86b-vdW put the migration barrier from 1.87 to 2.11 eV, a spread of 12% of r²SCAN's value."}, "rates": {"about": "Each is log₁₀ of a rate in s⁻¹, as ν exp(−E/kT) with that functional's energy. ν is 3.8 THz, the frequency in a sine-shaped well of the limiting hop's r²SCAN height, length and mass. That leaves out the entropy and the number of equivalent hops, which can add two or more decades, and an error of 0.1 eV is 0.75 decades at 400 °C.", "one pair's passages over the highest saddle": {"100 °C": {"r²SCAN": -14.9, "PBEsol": -15.9, "RPBE": -12.7, "optB86b-vdW": -14.4}, "400 °C": {"r²SCAN": -2.7, "PBEsol": -3.2, "RPBE": -1.4, "optB86b-vdW": -2.4}, "800 °C": {"r²SCAN": 3.0, "PBEsol": 2.7, "RPBE": 3.8, "optB86b-vdW": 3.2}}, "one guest atom's, with equilibrium vacancies": {"100 °C": {"r²SCAN": -40.6, "PBEsol": -45.9, "RPBE": -37.0, "optB86b-vdW": -42.7}, "400 °C": {"r²SCAN": -16.9, "PBEsol": -19.8, "RPBE": -14.9, "optB86b-vdW": -18.0}, "800 °C": {"r²SCAN": -5.9, "PBEsol": -7.8, "RPBE": -4.7, "optB86b-vdW": -6.6}}}, "the lowest form, in r²SCAN": {"form": "The guest is on a site of Rh, 0.04 Å from its centre. Empty site: Rh (2.6 Å from the guest).", "guest's nearest atoms' distances, Å": {"Rh": [2.62, 2.62, 2.62, 2.62, 2.67, 2.67, 2.67, 2.7, 2.7, 2.7, 2.7]}, "guest's Bader charge, e": 1.08, "guest's Bader volume, Å³": 12.7, "guest's moment, μB": 0.0, "relaxation volume, Å³": -3.5, "atoms around the guest (x y z from it, Å)": "Rh 0.00 -1.85 -1.85; Rh 0.00 -1.85 1.85; Rh -1.85 0.00 -1.85; Rh -1.85 0.00 1.85; Rh 1.91 -1.86 0.00; Rh -1.86 1.91 0.00; Rh 1.89 1.89 0.00; Rh 1.92 0.03 1.89; Rh 1.92 0.03 -1.89; Rh 0.03 1.92 -1.89; Rh 0.03 1.92 1.89"}, "the highest saddle, in r²SCAN": {"on a hop in which": "the guest moves 2.6 Å", "guest's nearest atoms' distances, Å": {"Rh": [2.43, 2.43, 2.43, 2.43, 2.92, 2.92, 2.93, 2.93]}, "guest's Bader charge, e": 1.08, "guest's Bader volume, Å³": 14.6, "guest's moment, μB": 0.0, "relaxation volume, Å³": -1.2, "atoms around the guest (x y z from it, Å)": "Rh 0.97 -0.97 2.01; Rh 0.96 -0.96 -2.01; Rh -0.97 0.97 2.00; Rh -0.97 0.97 -2.01; Rh 2.78 -0.89 0.00; Rh 0.89 -2.78 0.00; Rh -0.89 2.79 0.00; Rh -2.79 0.89 0.00"}, "path": {"about": "Energies here are r²SCAN's with the quicker settings, over form A, which is the lowest with the final ones. These hops can be repeated without end, and each round advances the guest by 1.34 Å along [1 0 -1] on average.", "forms": {"A": {"energy, eV": 0.0, "form": "The guest is on a site of Rh, 0.04 Å from its centre. Empty site: Rh (2.6 Å from the guest)."}, "B": {"energy, eV": -0.01, "form": "The guest is on a site of Rh, 0.02 Å from its centre. Empty site: Rh (3.8 Å from the guest)."}}, "hops": [{"from": "B", "to": "A", "in which": "an atom of Rh moves 2.62 Å", "top, eV": 1.78}, {"from": "A", "to": "A", "in which": "the guest moves 2.6 Å", "top, eV": 1.95}, {"from": "A", "to": "B", "in which": "an atom of Rh moves 2.62 Å", "top, eV": 1.78}]}, "notes_on_the_results": {"doubts": ["With the quicker settings r²SCAN also found a structure 0.16 eV under the lowest pair, in which the defect has come apart or disordered the host. It isn't counted."]}, "run_times": ["r²SCAN relaxation of the perfect supercell, in our DFT code (108 atoms): 53 s on 16 vCPUs (AMD EPYC).", "r²SCAN single points at the full cutoff, on the fine mesh with a search for lower electronic states, and on the coarse mesh, in our DFT code, 7 runs (107 to 108 atoms): 690 to 1,176 s each on 16 vCPUs (AMD EPYC).", "single points in PBEsol, RPBE, optB86b-vdW, in our DFT code, 4 runs (107 to 108 atoms): 174 to 1,335 s each on 8 vCPUs (AMD EPYC).", "relaxations of a reference crystal or molecule in each functional, in our DFT code, 4 runs (1 atoms): 5 to 12 s each on 8 vCPUs (AMD EPYC).", "a search for forms and paths with the learned potential PET-OMat-S 1.0, which only proposes structures (107 atoms): 376 s on 8 vCPUs (AMD EPYC).", "a stretch of the search for the lowest path, which is many r²SCAN relaxations and elastic bands, in our DFT code (107 atoms): 826 s on 16 vCPUs (AMD EPYC).", "a search for single sites' forms with the learned potential PET-OMat-S 1.0, which only proposes structures, 2 runs (107 to 108 atoms): 52 to 76 s each on 4 vCPUs (AMD EPYC, Intel Xeon).", "r²SCAN relaxations of one site, in our DFT code, 2 runs (107 to 108 atoms): 56 to 259 s each on 8 vCPUs (AMD EPYC)."]}